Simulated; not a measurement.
{"material": "amorphous SiO₂/largely crystalline HfO₂ with an oxide layer of 50% Ta and 50% Zr, at 10.9×10¹⁴ cations/cm²", "family": "thinner and thicker dipole layers between amorphous silica and largely crystalline hafnia", "design": {"dopant": "Ta", "codopant": "Zr", "share": 50, "cations": 12}, "added_cations_1e14_per_cm2": {"Ta": 5.44, "Zr": 5.44}, "method": "Learned potentials made this structure. NEP89 quenched the two films, and PET-MAD relaxed them, and then, with every mass set to 25 u, melted the middle of the stack at 5000 K, held it at 3200 K for 4.5 ps, cooled it to 1400 K in 9 ps and then to 100 K, and relaxed it. r²SCAN at 500 eV (PAW, Γ point, dipole correction) then relaxed it for up to 12 steps, towards 0.12 eV/Å. Atoms tagged 0 stayed where the potentials put them, and those tagged 2 moved as one body. The undoped stacks' and crystalline oxides' values were calculated beforehand in the DFT code, with the same PAW files. A threshold shift is the vacuum step of a blank, which is the same stack with a layer of HfO₂, less this stack's. The blank's layer has as many cations as this one. What HSE06 adds to the blank is taken from a blank with eight. No cell was tested for whether bonds still join the silica to the hafnia.", "check_against_measurements": "At this dose the method failed its check. With La, Al and Y, mean shifts from the blank were 0.37 V off, where predicting no shift gives 0.29, though the three came out in the measured order. From the stack with no layer, which wasn't the check's zero, they were 0.20 V off. The measured values were interpolated or scaled from other doses, and the other elements and quantities are unchecked at this one. Measured with Ta alone, in other stacks: about +0.1 V from a cap of unknown dose (Sato et al., VLSI Symposium 2008). No measured shift was compared for Zr.", "limits": "There is no silicon channel, gate metal or fixed charge, and the layer was put at the interface by hand. The potentials have no explicit long-range electrostatics. PET-MAD's energies favour large dipoles more than r²SCAN's do, so it probably exaggerates differences between layers. The slab's free faces can set its gap. The melt's height is fixed by an assumed volume for each oxide, which the added thickness mostly repeats.", "note": "This is one small glass. Its step scatters from glass to glass by 0.6 to 1.2 V, depending on the layer, so only the mean of many is a prediction. A state's shares are as the DFT code divides it among the atoms, and another division would give other shares.", "zero_of_the_shifts": "The blank only adds HfO₂ to HfO₂, which should shift nothing, yet its vacuum step lies 0.41 ± 0.05 V from that of the stack with no layer, for an unknown cause. So the zero of these shifts is unsure by about that much, and those from the blank were mostly more negative than the measured ones. This layer's mean shift is negative from the blank and positive from the stack with no layer, so the calculation doesn't show which way it moves a threshold.", "threshold_shift_of_all_cells_V": {"mean": -0.177, "standard_error": 0.065, "cells": 128, "mean_from_the_stack_with_no_layer": 0.232}, "r2SCAN": {"vacuum_step_hafnia_less_silica_eV": -2.05, "slab_gap_eV": 3.715, "highest_filled_state_shares": {"Si": 0.0, "O": 0.94, "Hf": 0.03, "Zr": 0.02, "Ta": 0.01}, "lowest_empty_state_shares": {"Si": 0.01, "O": 0.35, "Hf": 0.06, "Zr": 0.24, "Ta": 0.35}, "threshold_shift_V": -0.177, "largest_force_left_eV_per_angstrom": 0.079, "dopants": {"Ta": {"effective_coordination_number": 4.35, "oxygen_bond_angstrom": 1.9, "share_of_its_oxygens_on_Si": 0.27, "share_of_its_oxygens_on_Hf": 0.5}, "Zr": {"effective_coordination_number": 5.03, "oxygen_bond_angstrom": 2.063, "share_of_its_oxygens_on_Si": 0.46, "share_of_its_oxygens_on_Hf": 0.27}}, "Si_O_Si_bridges": 39, "oxygens_on_one_Si": 18, "O_O_bonds": 0}, "structure_from_the_learned_potentials": {"cell_angstrom": [10.5, 10.5, 31.0], "elements": "Si O O O O O O Si O Si O O Si O Si Si O O O O O O O Si O Si Si Si O Si O O Si O Si O O O Si Si O O O O O O Si Si O O O O O O Si Si O O O O O Si Si O O O O Si O Si O Si O Hf Hf O Hf Hf Hf O O Hf Hf O O Hf Hf O Hf O O O O O O O Hf O Hf Hf O O O Hf O O O O O O Hf O O Hf O O O Hf O O O Hf O O O Hf O Hf O O O O O O O Hf Hf O Hf Hf O O O O O O O O O Zr O O Ta Ta O O Zr O O O Ta Zr Zr O O O O Ta Zr O O O Zr O O O O O O Ta O Ta O", "tags": "000101010101000101100110101010011100000101101001111000110010110010111110122221212221221211212122211112212211221111111222222112211121212112212111111111111111111111111111111111111111111", "positions_angstrom": [[4.192, 7.309, 6.274], [10.113, 2.678, 6.95], [5.676, 0.878, 5.152], [4.465, 4.682, 12.169], [7.445, 2.252, 6.658], [3.554, 8.431, 12.267], [2.158, 2.069, 6.429], [4.98, 8.951, 11.744], [2.629, 6.923, 6.047], [1.615, 5.728, 14.658], [1.363, 6.406, 8.375], [2.371, 5.41, 10.662], [7.486, 5.762, 8.609], [6.693, 7.176, 8.496], [5.198, 10.013, 5.971], [8.713, 0.251, 9.724], [8.448, 8.192, 6.408], [7.716, 5.254, 10.122], [8.754, 7.071, 11.8], [10.499, 6.681, 6.007], [5.989, 3.708, 5.284], [3.725, 3.25, 10.171], [1.098, 7.631, 10.818], [3.377, 1.341, 7.225], [10.046, 8.6, 13.923], [1.363, 6.176, 6.747], [0.392, 0.875, 11.495], [5.959, 2.256, 6.035], [4.942, 0.1, 11.949], [1.162, 3.162, 7.111], [6.44, 9.789, 6.993], [8.823, 4.543, 12.456], [1.143, 6.242, 9.993], [10.238, 0.096, 10.223], [8.837, 1.728, 7.255], [5.156, 6.067, 5.915], [8.263, 9.516, 8.811], [6.666, 4.734, 7.655], [5.213, 7.354, 9.112], [9.106, 4.811, 14.045], [4.788, 8.552, 5.368], [6.85, 2.007, 12.796], [4.782, 5.886, 9.801], [4.737, 2.256, 7.135], [7.725, 0.293, 10.993], [1.644, 3.34, 8.666], [6.424, 5.077, 6.061], [8.021, 0.93, 12.464], [9.597, 1.441, 12.379], [2.828, 4.709, 14.279], [1.587, 5.652, 16.34], [8.926, 6.031, 7.925], [8.643, 1.626, 8.863], [3.774, 10.405, 6.641], [4.371, 4.646, 13.777], [8.912, 5.575, 11.194], [4.245, 7.67, 7.872], [7.83, 5.786, 5.56], [5.13, 8.561, 10.166], [1.404, 4.589, 6.424], [1.926, 7.194, 14.162], [10.483, 9.515, 15.19], [8.938, 6.659, 6.415], [8.978, 0.225, 6.643], [1.237, 10.323, 12.329], [2.813, 1.052, 8.722], [10.296, 5.419, 10.368], [2.425, 2.358, 9.686], [1.438, 1.99, 10.915], [3.867, 4.828, 10.654], [6.206, 8.261, 12.537], [8.029, 9.513, 7.201], [6.782, 4.94, 16.856], [9.612, 1.517, 25.421], [4.364, 9.351, 24.32], [0.865, 7.912, 25.844], [6.113, 1.516, 25.421], [0.486, 2.986, 20.438], [9.612, 6.767, 25.42], [4.234, 9.567, 22.163], [2.614, 8.234, 24.028], [7.862, 9.354, 24.323], [2.614, 6.764, 25.417], [4.542, 4.272, 22.134], [0.86, 5.471, 25.786], [0.863, 4.1, 24.318], [7.692, 1.247, 19.254], [7.858, 5.473, 25.793], [2.564, 0.315, 21.703], [0.915, 9.539, 22.242], [7.864, 2.666, 25.847], [6.509, 1.937, 20.923], [6.113, 2.986, 24.032], [5.482, 9.997, 17.068], [7.864, 7.915, 25.848], [4.362, 7.912, 25.846], [7.862, 4.103, 24.321], [6.406, 4.965, 19.802], [9.859, 5.795, 21.766], [5.836, 0.241, 21.81], [7.807, 9.809, 22.127], [2.613, 2.984, 24.026], [4.361, 2.663, 25.846], [6.11, 5.617, 21.76], [7.858, 0.224, 25.796], [9.601, 0.264, 23.836], [4.078, 8.323, 18.99], [6.412, 7.565, 21.436], [0.866, 2.662, 25.845], [2.609, 0.26, 23.835], [2.619, 5.392, 21.566], [1.149, 6.67, 21.611], [7.0, 7.348, 18.785], [2.369, 4.139, 17.792], [2.724, 3.696, 20.229], [4.178, 6.255, 20.636], [0.942, 3.044, 18.505], [0.864, 9.35, 24.319], [9.612, 8.238, 24.032], [6.108, 0.263, 23.836], [0.86, 0.221, 25.788], [4.363, 4.101, 24.319], [2.61, 5.509, 23.834], [6.217, 10.026, 19.812], [9.397, 6.103, 17.684], [6.113, 6.764, 25.42], [6.107, 5.512, 23.834], [4.626, 2.744, 20.442], [0.809, 4.231, 22.112], [9.636, 4.606, 20.1], [4.364, 0.221, 25.791], [3.496, 2.669, 16.685], [6.114, 8.237, 24.032], [0.973, 1.62, 21.901], [9.601, 5.513, 23.835], [5.542, 3.144, 16.736], [9.86, 0.154, 21.623], [9.613, 2.988, 24.032], [2.613, 1.514, 25.419], [5.059, 6.479, 18.81], [4.363, 5.47, 25.79], [1.649, 5.805, 18.796], [7.887, 4.816, 22.201], [4.216, 1.653, 22.082], [6.972, 1.984, 15.929], [9.299, 1.826, 20.512], [0.166, 5.278, 14.141], [8.421, 2.964, 18.146], [8.111, 6.1, 14.448], [8.148, 4.849, 18.708], [4.32, 4.709, 18.057], [1.427, 10.211, 15.011], [5.022, 1.437, 13.289], [6.401, 6.49, 15.691], [1.252, 0.118, 19.994], [0.744, 2.444, 15.689], [7.03, 10.399, 15.76], [5.1, 3.358, 14.461], [0.638, 8.204, 18.975], [8.878, 9.92, 19.89], [0.995, 9.997, 18.28], [9.292, 2.061, 16.344], [8.028, 8.095, 13.324], [5.239, 5.917, 14.363], [7.135, 8.254, 15.346], [2.717, 10.37, 17.547], [3.804, 0.862, 19.874], [4.446, 10.039, 18.548], [1.621, 8.409, 12.554], [10.429, 0.798, 17.673], [9.313, 0.151, 15.439], [5.094, 7.058, 16.831], [2.337, 1.449, 15.372], [7.896, 0.336, 17.536], [3.171, 1.818, 13.593], [7.762, 10.219, 13.542], [9.004, 7.281, 20.739], [0.276, 8.583, 16.566], [5.212, 0.374, 14.717], [7.62, 8.408, 20.246], [8.887, 3.592, 15.059], [0.561, 6.857, 17.692], [5.725, 2.241, 18.536]]}, "structure_after_r2SCAN": {"cell_angstrom": [10.5, 10.5, 31.0], "elements": "Si O O O O O O Si O Si O O Si O Si Si O O O O O O O Si O Si Si Si O Si O O Si O Si O O O Si Si O O O O O O Si Si O O O O O O Si Si O O O O O Si Si O O O O Si O Si O Si O Hf Hf O Hf Hf Hf O O Hf Hf O O Hf Hf O Hf O O O O O O O Hf O Hf Hf O O O Hf O O O O O O Hf O O Hf O O O Hf O O O Hf O O O Hf O Hf O O O O O O O Hf Hf O Hf Hf O O O O O O O O O Zr O O Ta Ta O O Zr O O O Ta Zr Zr O O O O Ta Zr O O O Zr O O O O O O Ta O Ta O", "tags": "000101010101000101100110101010011100000101101001111000110010110010111110122221212221221211212122211112212211221111111222222112211121212112212111111111111111111111111111111111111111111", "positions_angstrom": [[4.192, 7.309, 6.274], [10.113, 2.678, 6.95], [5.676, 0.878, 5.152], [4.63, 4.628, 12.073], [7.445, 2.252, 6.658], [3.715, 8.478, 12.299], [2.158, 2.069, 6.429], [5.127, 8.973, 11.724], [2.629, 6.923, 6.047], [1.805, 5.733, 14.529], [1.363, 6.406, 8.375], [2.434, 5.357, 10.656], [7.486, 5.762, 8.609], [6.693, 7.176, 8.496], [5.198, 10.013, 5.971], [8.787, 0.244, 9.692], [8.448, 8.192, 6.408], [7.746, 5.238, 10.114], [8.865, 7.061, 11.728], [10.499, 6.681, 6.007], [5.989, 3.708, 5.284], [3.806, 3.239, 10.085], [1.214, 7.591, 10.822], [3.377, 1.341, 7.225], [10.236, 8.647, 13.823], [1.363, 6.176, 6.747], [0.504, 0.885, 11.421], [5.959, 2.256, 6.035], [5.134, 0.119, 11.899], [1.162, 3.162, 7.111], [6.44, 9.789, 6.993], [8.914, 4.526, 12.408], [1.21, 6.204, 9.986], [10.336, 0.128, 10.14], [8.837, 1.728, 7.255], [5.156, 6.067, 5.915], [8.263, 9.516, 8.811], [6.666, 4.734, 7.655], [5.213, 7.354, 9.112], [9.321, 4.844, 13.952], [4.788, 8.552, 5.368], [7.03, 2.079, 12.693], [4.812, 5.887, 9.77], [4.737, 2.256, 7.135], [7.864, 0.242, 11.004], [1.644, 3.34, 8.666], [6.424, 5.077, 6.061], [8.174, 0.966, 12.419], [9.739, 1.455, 12.33], [3.059, 4.764, 14.182], [1.739, 5.602, 16.193], [8.926, 6.031, 7.925], [8.643, 1.626, 8.863], [3.774, 10.405, 6.641], [4.596, 4.686, 13.678], [8.978, 5.551, 11.142], [4.245, 7.67, 7.872], [7.83, 5.786, 5.56], [5.174, 8.571, 10.15], [1.404, 4.589, 6.424], [2.086, 7.233, 14.13], [10.721, 9.554, 15.084], [8.938, 6.659, 6.415], [8.978, 0.225, 6.643], [1.369, 10.328, 12.224], [2.813, 1.052, 8.722], [10.361, 5.381, 10.331], [2.472, 2.377, 9.658], [1.525, 2.038, 10.914], [3.936, 4.796, 10.602], [6.383, 8.298, 12.482], [8.029, 9.513, 7.201], [7.023, 4.986, 16.74], [9.914, 1.53, 25.26], [4.666, 9.363, 24.16], [1.167, 7.924, 25.684], [6.415, 1.528, 25.261], [0.771, 2.984, 20.298], [9.914, 6.779, 25.259], [4.529, 9.576, 22.011], [2.916, 8.247, 23.867], [8.164, 9.366, 24.163], [2.915, 6.776, 25.256], [4.837, 4.278, 21.978], [1.162, 5.484, 25.626], [1.165, 4.113, 24.158], [7.984, 1.261, 19.116], [8.16, 5.486, 25.633], [2.855, 0.331, 21.548], [1.214, 9.54, 22.082], [8.166, 2.678, 25.687], [6.797, 1.943, 20.772], [6.415, 2.999, 23.871], [5.747, 9.983, 16.938], [8.166, 7.928, 25.687], [4.664, 7.925, 25.685], [8.163, 4.116, 24.161], [6.682, 4.95, 19.65], [10.153, 5.793, 21.603], [6.121, 0.255, 21.656], [8.102, 9.804, 21.965], [2.915, 2.996, 23.866], [4.663, 2.675, 25.685], [6.402, 5.617, 21.602], [8.16, 0.237, 25.635], [9.903, 0.277, 23.676], [4.364, 8.312, 18.868], [6.701, 7.56, 21.281], [1.167, 2.675, 25.684], [2.91, 0.272, 23.674], [2.911, 5.385, 21.398], [1.439, 6.652, 21.434], [7.261, 7.337, 18.633], [2.596, 4.129, 17.578], [2.996, 3.673, 20.088], [4.468, 6.244, 20.482], [1.169, 3.092, 18.352], [1.165, 9.363, 24.159], [9.914, 8.251, 23.872], [6.41, 0.276, 23.675], [1.162, 0.234, 25.628], [4.665, 4.114, 24.158], [2.912, 5.522, 23.674], [6.498, 10.024, 19.662], [9.688, 6.145, 17.599], [6.415, 6.776, 25.26], [6.409, 5.525, 23.673], [4.91, 2.752, 20.267], [1.096, 4.232, 21.961], [9.922, 4.591, 19.961], [4.665, 0.234, 25.631], [3.755, 2.648, 16.552], [6.416, 8.249, 23.872], [1.265, 1.627, 21.776], [9.902, 5.526, 23.674], [5.792, 3.17, 16.607], [10.161, 0.15, 21.461], [9.914, 3.0, 23.872], [2.915, 1.527, 25.258], [5.321, 6.448, 18.648], [4.664, 5.483, 25.63], [1.999, 5.824, 18.622], [8.179, 4.81, 22.044], [4.509, 1.662, 21.923], [7.242, 2.033, 15.802], [9.601, 1.814, 20.36], [0.396, 5.273, 13.915], [8.684, 2.988, 18.02], [8.364, 6.149, 14.381], [8.434, 4.875, 18.571], [4.57, 4.673, 17.904], [1.678, 10.214, 14.869], [5.212, 1.51, 13.17], [6.619, 6.527, 15.566], [1.529, 0.16, 19.852], [1.056, 2.476, 15.598], [7.25, 10.47, 15.644], [5.323, 3.412, 14.38], [0.984, 8.222, 18.864], [9.167, 9.905, 19.729], [1.27, 10.012, 18.142], [9.588, 2.096, 16.239], [8.215, 8.131, 13.236], [5.484, 5.964, 14.202], [7.348, 8.289, 15.246], [2.996, 10.357, 17.434], [4.088, 0.86, 19.734], [4.733, 10.024, 18.426], [1.773, 8.426, 12.511], [10.69, 0.816, 17.558], [9.579, 0.211, 15.318], [5.273, 7.046, 16.687], [2.62, 1.449, 15.213], [8.156, 0.373, 17.396], [3.366, 1.911, 13.425], [7.908, 10.28, 13.517], [9.28, 7.258, 20.559], [0.515, 8.617, 16.452], [5.352, 0.526, 14.667], [7.899, 8.404, 20.084], [9.167, 3.661, 15.014], [0.856, 6.886, 17.576], [5.989, 2.237, 18.392]]}, "run_times": ["melt and quench of 2 cells with the learned potential PET-MAD, 64 runs (183 atoms): 2,191 to 5,471 s each on 4 vCPUs (AMD EPYC, Intel Xeon).", "r²SCAN relaxation, 128 runs (183 atoms): 156 to 1,100 s each on 16 vCPUs (AMD EPYC, Intel Xeon).", "HSE06 single point, 4 runs (183 atoms): 549 to 808 s each on 16 vCPUs (AMD EPYC)."]}